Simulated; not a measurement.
{"formula": "Cs2TeI6", "space_group": "Fm-3m", "property": "the gap and the moments in a hybrid functional", "method": {"name": "a hybrid functional, starting from the crystal as relaxed in r²SCAN+rVV10", "program": "dft", "settings": {"hybrid": "r2SCAN0"}, "run_in": "r²SCAN0", "as_run": ["The DFT code calculated the crystal as relaxed in r²SCAN+rVV10, with no atom moved, in r²SCAN0, which has 25% exact exchange at every range, with the rest of exchange and correlation from r²SCAN."], "in_general": "Bands and any moments are made self-consistent in the hybrid from the ground state's magnetic order, with atoms held and without spin–orbit coupling. The less a crystal screens, the more exact exchange it needs. In our tests against 125 nonmagnetic solids' measured gaps, HSE06 was mostly nearer where PBE0 gave under 5 eV, which averaged 0.5 too wide. PBE0 was nearer above. Beyond 6.5 eV both fell short. The DFT code gives the levels and the moments, and our own scripts find the band edges among them.", "caveats": ["Spin–orbit coupling, which is left out, may narrow this gap. In our tests on 207 iodides, pooled over methods from PBE and r²SCAN to hybrids and G₀W₀, it took 0.2 eV off the gap in the median, and up to 0.5."]}, "notes": ["The DFT code calculated the crystal as relaxed in r²SCAN+rVV10, with no atom moved, in r²SCAN0, which has 25% exact exchange at every range, with the rest of exchange and correlation from r²SCAN."], "values": {"band_gap_by_r²SCAN0_in_eV": 2.44}, "structure": {"cell": {"a": 11.683}, "sites": [["Cs", "8c", 0.25, 0.25, 0.25], ["Te", "4a", 0, 0, 0], ["I", "24e", 0.252, 0, 0]], "relaxed_in": "r²SCAN+rVV10", "starting_structure": "a calculated one from the Materials Project"}, "notes_on_the_results": {"notes": ["Band gap (r²SCAN0): 2.44 eV, indirect, from W to L. The least direct gap is 2.82 eV, at L. Spin–orbit coupling, which is left out, may narrow this gap. In our tests on 207 iodides, pooled over methods from PBE and r²SCAN to hybrids and G₀W₀, it took 0.2 eV off the gap in the median, and up to 0.5. r²SCAN+rVV10's own gap is 1.46 eV, from Γ to L, and its least direct gap is 1.80 eV."]}, "run_times": {"this_calculation": ["r²SCAN0 single point with band energies (9 atoms, 4×4×4 k-mesh, bands at 1 k-point): 60 s on 16 vCPUs (Intel Xeon)."]}}